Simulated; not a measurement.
{"formula": "Sc2W4Ge3C3", "space_group": "C2/c", "property": "electric field gradients and quadrupole couplings", "method": {"name": "r²SCAN", "program": "dft", "known_error": "In our tests on 74 crystals, 83 quadrupole couplings of various elements lay typically 10% from the measured ones, and within 25% four times in five, though small ones can be far off."}, "notes": ["The gradients are for atoms at rest. Vzz is the tensor's principal value of largest size. A coupling is the size of eQVzz/h, for the isotope's tabulated quadrupole moment Q (Stone, IAEA, INDC(NDS)-0833, 2021). A site's number counts its element's sites in the structure's order.", "Spin–orbit coupling is left out, which can move the gradients at and beside W. In our tests it moved some heavy elements' by next to nothing, and Bi's in Bi₂Se₃ by over half.", "We haven't compared a gradient at W1 and W2 with measurement, so the known error doesn't cover it."], "caution": "Some of these results are doubtful; see the notes after them.", "values": {"sites": {"Sc": {"Vzz_1e21_V_per_m2": -1.56, "asymmetry": 0.58, "Vzz_axis": "at 56° to its shortest bond (to C)", "isotope": "45Sc", "quadrupole_coupling_size_MHz": 8.28, "highest_NQR_line_MHz": 1.71}, "W1": {"Vzz_1e21_V_per_m2": -3.98, "asymmetry": 0.49}, "W2": {"Vzz_1e21_V_per_m2": -6.45, "asymmetry": 0.83}, "Ge1": {"Vzz_1e21_V_per_m2": -16.2, "asymmetry": 0.09, "isotope": "73Ge", "quadrupole_coupling_size_MHz": 76.9, "highest_NQR_line_MHz": 12.8}, "Ge2": {"Vzz_1e21_V_per_m2": -15.2, "asymmetry": 0.1, "isotope": "73Ge", "quadrupole_coupling_size_MHz": 71.8, "highest_NQR_line_MHz": 12.0}, "C1": {"Vzz_1e21_V_per_m2": 1.03, "asymmetry": 0.31}, "C2": {"Vzz_1e21_V_per_m2": -0.86, "asymmetry": 0.53}}}, "structure": {"cell": {"a": 9.497, "b": 5.527, "c": 13.173, "beta": 104.03}, "sites": [["Sc", "8f", 0.0455, 0.081, 0.8931], ["W", "8f", 0.1098, 0.4087, 0.0817], ["W", "8f", 0.2265, 0.4219, 0.4183], ["Ge", "4e", 0, 0.5323, 0.25], ["Ge", "8f", 0.1923, 0.107, 0.2497], ["C", "4c", 0.25, 0.25, 0], ["C", "8f", 0.0838, 0.2497, 0.5001]], "relaxed_in": "r²SCAN", "starting_structure": "a calculated one from the Open Quantum Materials Database"}, "ground_state": {"method": "r²SCAN", "program": "dft", "energy_above_hull_meV_per_atom": 109, "magnetic_order": "none"}, "notes_on_the_results": {"notes": ["At W1, W2, Ge1, Ge2, C1 and C2, a coarser mesh of k-points may change the gradient by up to a quarter, or by 0.04 × 10²¹ V/m² where it is small.", "Where the asymmetry is near 1, Vzz's sign and axis say little."]}, "run_times": {"this_property": ["r²SCAN single point with electric field gradients, 2 runs (24 atoms): 28 s (300 k-points) and 70 s (576 k-points) on 16 vCPUs (Intel Xeon)."]}}